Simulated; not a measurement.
{"material": "amorphous SiO₂/largely crystalline HfO₂ with an oxide layer of 75% Be and 25% Mg", "family": "dipole layers between amorphous silica and largely crystalline hafnia", "design": {"dopant": "Be", "codopant": "Mg", "share": 25}, "added_cations_1e14_per_cm2": {"Be": 5.44, "Mg": 1.81}, "method": "Learned potentials made this structure. NEP89 quenched the two films, and PET-MAD relaxed them, and then, with every mass set to 25 u, melted the middle of the stack at 5000 K, held it at 3200 K for 4.5 ps, cooled it to 1400 K in 9 ps and then to 100 K, and relaxed it. r²SCAN at 500 eV (PAW, Γ point, dipole correction) then relaxed it for up to 12 steps, towards 0.12 eV/Å. Atoms tagged 0 stayed where the potentials put them, and those tagged 2 moved as one body. The undoped stacks' and crystalline oxides' values were calculated beforehand in the DFT code, with the same PAW files. A threshold shift is the vacuum step of a blank, which is the same stack with a layer of HfO₂, less this stack's.", "check_against_measurements": "This method missed its check: for six elements, differences between mean shifts were 0.32 V off, where 0.25 was allowed and predicting no change gives 0.44. That supports a large change's direction, and not its size. The other quantities are unchecked. No measured shift was compared for Be.", "limits": "There is no silicon channel, gate metal or fixed charge, and the layer was put at the interface by hand. The potentials have no explicit long-range electrostatics. PET-MAD's energies favour large dipoles more than r²SCAN's do, so it probably exaggerates differences between layers. The slab's free faces can set its gap. The melt's height is fixed by an assumed volume for each oxide, which the added thickness mostly repeats.", "note": "This is one small glass. Its step scatters from glass to glass by 0.6 to 1.2 V, depending on the layer, so only the mean of many is a prediction. A state's shares are as the DFT code divides it among the atoms, and another division would give other shares.", "zero_of_the_shifts": "The blank only adds HfO₂ to HfO₂, which should shift nothing, yet its vacuum step lies 0.26 ± 0.05 V from that of the stack with no layer, for an unknown cause. So the zero of these shifts is unsure by about that much, and those from the blank were mostly more negative than the measured ones.", "threshold_shift_of_all_cells_V": {"mean": 0.016, "standard_error": 0.08, "cells": 127, "mean_from_the_stack_with_no_layer": 0.277}, "r2SCAN": {"vacuum_step_hafnia_less_silica_eV": -1.106, "slab_gap_eV": 4.102, "highest_filled_state_shares": {"O": 0.93, "Si": 0.01, "Hf": 0.04, "Be": 0.01, "Mg": 0.01}, "lowest_empty_state_shares": {"O": 0.4, "Si": 0.0, "Hf": 0.6, "Be": 0.0, "Mg": 0.0}, "threshold_shift_V": -0.453, "largest_force_left_eV_per_angstrom": 0.085, "dopants": {"Be": {"effective_coordination_number": 3.19, "oxygen_bond_angstrom": 1.577, "share_of_its_oxygens_on_Si": 0.35, "share_of_its_oxygens_on_Hf": 0.71}, "Mg": {"effective_coordination_number": 3.87, "oxygen_bond_angstrom": 1.998, "share_of_its_oxygens_on_Si": 0.62, "share_of_its_oxygens_on_Hf": 0.62}}, "Si_O_Si_bridges": 42, "oxygens_on_one_Si": 12, "O_O_bonds": 0}, "structure_from_the_learned_potentials": {"cell_angstrom": [10.5, 10.5, 28.0], "elements": "O O Si O O O O Si Si O O Si O O O Si O O Si Si Si O O Si O O O Si O O Si Si O O O O O Si Si O O O Si Si O O Si O O Si O O O O O O O O O Si O Si Si O O O O Si Si O O Si O Hf O Hf O Hf Hf O O Hf Hf O O O O Hf O O O O O O O Hf O Hf O Hf O Hf O O Hf O O Hf O O O Hf O Hf O O O O O Hf O O O Hf O O O O Hf Hf O Hf Hf Hf O O O Hf O O O O O Hf O O Be Be O Be O O Be Be O Mg Mg O O Be", "tags": "0111010001010011100100100000110011000100101011101110101000011010111101111122111211212222112221121111121221112222222211111211121212211212222112221111111111111111", "positions_angstrom": [[2.293, 9.936, 7.356], [7.524, 0.206, 10.394], [5.044, 3.99, 11.784], [2.673, 6.0, 10.536], [10.026, 10.475, 7.562], [8.204, 3.513, 13.72], [7.614, 9.796, 6.253], [3.198, 8.731, 6.762], [0.568, 2.601, 8.83], [3.666, 1.622, 12.979], [9.346, 1.275, 5.465], [3.905, 0.268, 12.06], [1.461, 1.271, 8.837], [9.196, 4.045, 5.596], [6.076, 2.809, 12.126], [6.806, 5.736, 9.9], [7.921, 8.757, 13.064], [6.15, 9.936, 8.408], [1.002, 10.329, 8.256], [7.643, 7.201, 12.539], [3.392, 6.002, 7.638], [3.493, 7.612, 7.915], [9.876, 4.403, 11.352], [0.441, 7.893, 5.962], [5.853, 1.203, 6.447], [0.282, 7.858, 7.603], [1.754, 5.787, 7.705], [6.083, 5.442, 6.904], [7.468, 6.905, 10.863], [4.873, 0.386, 10.745], [0.398, 6.431, 8.414], [9.341, 2.633, 6.385], [7.783, 4.41, 9.79], [3.609, 3.51, 11.027], [2.081, 8.043, 5.69], [0.166, 2.857, 7.287], [4.703, 9.292, 6.28], [2.916, 4.525, 9.908], [6.062, 10.117, 6.792], [10.09, 9.16, 5.381], [9.849, 7.997, 15.714], [6.029, 2.026, 8.908], [5.272, 5.862, 14.04], [9.2, 10.286, 6.156], [1.042, 9.363, 9.534], [1.538, 3.671, 9.628], [1.01, 9.728, 11.098], [9.614, 5.577, 7.818], [1.39, 8.26, 11.755], [7.462, 2.368, 12.895], [9.678, 2.481, 9.575], [6.267, 6.156, 8.347], [4.577, 4.657, 13.154], [4.55, 5.86, 6.437], [10.164, 0.024, 11.402], [10.116, 6.56, 5.45], [7.469, 5.895, 6.131], [5.995, 3.833, 6.908], [8.076, 2.392, 7.365], [6.156, 0.515, 9.664], [2.292, 0.241, 11.507], [9.087, 5.544, 6.241], [8.879, 3.495, 10.547], [3.85, 4.76, 8.608], [4.226, 9.583, 13.083], [8.785, 6.256, 13.161], [5.554, 5.109, 10.742], [1.349, 6.69, 11.249], [6.465, 2.39, 7.39], [8.421, 2.232, 11.532], [0.301, 6.604, 9.992], [8.186, 10.016, 14.107], [0.313, 5.513, 14.895], [6.814, 8.83, 17.164], [4.484, 0.596, 20.61], [7.976, 1.858, 22.189], [2.731, 9.687, 18.996], [7.808, 5.828, 18.403], [1.127, 5.858, 18.497], [6.222, 3.009, 22.618], [9.735, 4.872, 19.03], [4.09, 8.704, 14.877], [9.722, 4.444, 21.087], [4.236, 4.641, 16.895], [4.483, 5.846, 20.604], [9.729, 0.568, 22.563], [0.973, 0.602, 20.605], [4.478, 7.106, 22.186], [4.764, 2.219, 17.592], [9.836, 10.324, 14.252], [9.732, 8.259, 22.616], [7.979, 8.574, 20.803], [4.481, 8.573, 20.797], [7.759, 3.85, 17.259], [2.43, 1.731, 18.602], [4.477, 1.858, 22.189], [5.981, 9.916, 18.658], [2.866, 3.165, 17.302], [7.72, 9.864, 15.654], [9.952, 4.571, 13.339], [2.2, 8.15, 15.377], [0.974, 1.859, 22.188], [6.169, 6.806, 13.087], [0.973, 3.326, 20.796], [0.975, 7.109, 22.183], [10.248, 2.012, 18.57], [0.459, 7.722, 18.064], [5.94, 3.587, 16.366], [6.233, 0.568, 22.561], [4.476, 3.32, 20.794], [2.725, 5.816, 22.548], [9.729, 9.696, 21.09], [7.972, 5.852, 20.606], [2.724, 4.439, 21.084], [7.973, 3.325, 20.798], [0.968, 5.849, 20.603], [3.91, 6.698, 14.366], [2.783, 4.614, 19.025], [6.13, 5.222, 15.223], [9.731, 3.446, 17.413], [6.151, 4.695, 18.998], [2.726, 8.256, 22.614], [5.354, 2.42, 14.95], [4.25, 0.457, 18.4], [9.967, 2.537, 15.674], [6.227, 5.817, 22.562], [5.741, 8.168, 15.662], [6.226, 8.258, 22.619], [0.713, 1.444, 14.84], [6.232, 9.692, 21.092], [7.984, 0.601, 20.607], [1.994, 8.874, 17.272], [4.491, 5.896, 18.482], [6.225, 4.443, 21.088], [9.259, 5.941, 16.886], [9.724, 3.01, 22.616], [2.726, 0.567, 22.556], [7.978, 7.106, 22.19], [2.725, 3.008, 22.614], [1.129, 4.295, 17.183], [3.803, 9.894, 16.635], [0.978, 8.576, 20.792], [9.723, 5.818, 22.558], [2.729, 9.692, 21.089], [7.484, 0.856, 13.463], [2.858, 7.006, 17.98], [9.814, 6.46, 15.524], [1.013, 1.526, 19.233], [6.077, 6.996, 17.987], [8.81, 0.656, 11.0], [1.17, 5.84, 12.587], [0.733, 2.686, 13.241], [10.333, 9.396, 15.436], [3.966, 2.082, 14.473], [0.825, 10.273, 16.277], [1.92, 6.472, 14.333], [2.102, 2.358, 11.926], [8.348, 7.917, 18.074], [2.619, 2.189, 15.45], [9.614, 7.593, 17.243]]}, "structure_after_r2SCAN": {"cell_angstrom": [10.5, 10.5, 28.0], "elements": "O O Si O O O O Si Si O O Si O O O Si O O Si Si Si O O Si O O O Si O O Si Si O O O O O Si Si O O O Si Si O O Si O O Si O O O O O O O O O Si O Si Si O O O O Si Si O O Si O Hf O Hf O Hf Hf O O Hf Hf O O O O Hf O O O O O O O Hf O Hf O Hf O Hf O O Hf O O Hf O O O Hf O Hf O O O O O Hf O O O Hf O O O O Hf Hf O Hf Hf Hf O O O Hf O O O O O Hf O O Be Be O Be O O Be Be O Mg Mg O O Be", "tags": "0111010001010011100100100000110011000100101011101110101000011010111101111122111211212222112221121111121221112222222211111211121212211212222112221111111111111111", "positions_angstrom": [[2.293, 9.936, 7.356], [7.47, 0.182, 10.404], [4.936, 4.016, 11.746], [2.634, 6.017, 10.528], [10.026, 10.475, 7.562], [7.954, 3.527, 13.64], [7.614, 9.796, 6.253], [3.198, 8.731, 6.762], [0.568, 2.601, 8.83], [3.538, 1.603, 12.906], [9.346, 1.275, 5.465], [3.827, 0.259, 11.992], [1.461, 1.271, 8.837], [9.196, 4.045, 5.596], [5.933, 2.795, 11.982], [6.761, 5.709, 9.908], [7.657, 8.767, 13.023], [6.15, 9.936, 8.408], [1.002, 10.329, 8.256], [7.466, 7.176, 12.603], [3.392, 6.002, 7.638], [3.493, 7.612, 7.915], [9.615, 4.505, 11.419], [0.441, 7.893, 5.962], [5.853, 1.203, 6.447], [0.282, 7.858, 7.603], [1.754, 5.787, 7.705], [6.083, 5.442, 6.904], [7.436, 6.815, 10.939], [4.799, 0.388, 10.685], [0.398, 6.431, 8.414], [9.341, 2.633, 6.385], [7.685, 4.356, 9.729], [3.529, 3.514, 10.985], [2.081, 8.043, 5.69], [0.166, 2.857, 7.287], [4.703, 9.292, 6.28], [2.876, 4.551, 9.886], [6.062, 10.117, 6.792], [10.09, 9.16, 5.381], [9.467, 8.09, 15.394], [6.029, 2.026, 8.908], [5.049, 5.868, 14.031], [9.2, 10.286, 6.156], [1.015, 9.339, 9.511], [1.497, 3.71, 9.599], [0.943, 9.68, 11.075], [9.614, 5.577, 7.818], [1.29, 8.215, 11.754], [7.273, 2.366, 12.796], [9.698, 2.525, 9.62], [6.267, 6.156, 8.347], [4.448, 4.625, 13.13], [4.55, 5.86, 6.437], [10.104, -0.009, 11.372], [10.116, 6.56, 5.45], [7.469, 5.895, 6.131], [5.995, 3.833, 6.908], [8.076, 2.392, 7.365], [6.119, 0.516, 9.658], [2.22, 0.196, 11.448], [9.087, 5.544, 6.241], [8.792, 3.499, 10.543], [3.85, 4.76, 8.608], [4.14, 9.557, 12.987], [8.581, 6.313, 13.42], [5.469, 5.136, 10.722], [1.28, 6.64, 11.256], [6.465, 2.39, 7.39], [8.338, 2.214, 11.508], [0.254, 6.573, 9.985], [7.86, 10.058, 14.029], [0.027, 5.591, 14.816], [6.455, 8.929, 17.068], [4.039, 0.687, 20.384], [7.531, 1.948, 21.963], [2.276, 9.766, 18.771], [7.414, 5.908, 18.109], [0.735, 5.926, 18.285], [5.777, 3.1, 22.392], [9.32, 4.97, 18.752], [3.85, 8.703, 14.757], [9.278, 4.534, 20.861], [3.815, 4.699, 16.698], [4.039, 5.936, 20.378], [9.284, 0.658, 22.337], [0.528, 0.692, 20.38], [4.033, 7.196, 21.96], [4.352, 2.296, 17.506], [9.487, 10.455, 14.116], [9.287, 8.349, 22.39], [7.535, 8.664, 20.577], [4.036, 8.663, 20.572], [7.414, 3.791, 17.128], [2.03, 1.795, 18.433], [4.032, 1.949, 21.963], [5.59, 10.018, 18.549], [2.474, 3.24, 17.147], [7.373, 9.987, 15.571], [9.826, 4.403, 13.401], [1.915, 8.228, 15.164], [0.529, 1.949, 21.962], [5.971, 6.768, 13.06], [0.528, 3.416, 20.57], [0.531, 7.2, 21.957], [9.867, 2.011, 18.254], [0.053, 7.713, 17.708], [5.573, 3.598, 16.355], [5.788, 0.658, 22.335], [4.031, 3.41, 20.568], [2.281, 5.907, 22.322], [9.284, 9.786, 20.864], [7.527, 5.942, 20.38], [2.28, 4.53, 20.858], [7.529, 3.415, 20.572], [0.523, 5.94, 20.377], [3.664, 6.69, 14.287], [2.386, 4.695, 18.821], [5.858, 5.27, 15.269], [9.362, 3.5, 17.178], [5.73, 4.735, 18.704], [2.282, 8.346, 22.388], [5.092, 2.415, 14.921], [3.839, 0.51, 18.22], [9.805, 2.788, 15.342], [5.782, 5.907, 22.336], [5.494, 8.16, 15.545], [5.782, 8.348, 22.394], [0.455, 1.466, 14.68], [5.787, 9.782, 20.866], [7.539, 0.691, 20.381], [1.628, 8.885, 17.06], [4.105, 5.976, 18.271], [5.78, 4.533, 20.862], [8.67, 6.027, 16.487], [9.279, 3.1, 22.39], [2.282, 0.657, 22.33], [7.533, 7.196, 21.964], [2.28, 3.098, 22.388], [0.748, 4.362, 17.01], [3.517, 9.905, 16.473], [0.534, 8.666, 20.566], [9.278, 5.908, 22.332], [2.285, 9.782, 20.863], [7.152, 0.857, 13.331], [2.471, 7.074, 17.775], [9.244, 6.56, 14.964], [0.605, 1.543, 18.988], [5.676, 7.145, 17.944], [8.748, 0.638, 11.012], [1.067, 5.74, 12.545], [0.587, 2.652, 13.044], [9.998, 9.473, 15.237], [3.724, 2.076, 14.407], [0.507, 10.332, 16.076], [1.659, 6.486, 14.286], [2.023, 2.326, 11.808], [8.011, 7.983, 17.833], [2.33, 2.203, 15.304], [9.193, 7.567, 16.861]]}, "run_times": ["melt and quench of 2 cells with the learned potential PET-MAD, 64 runs (160 atoms): 1,995 to 9,053 s each on 4 vCPUs (AMD EPYC, Intel Xeon).", "r²SCAN relaxation, 128 runs (160 atoms): 138 to 1,126 s each on 16 vCPUs (AMD EPYC, Intel Xeon).", "HSE06 single point, 4 runs (160 atoms): 583 to 738 s each on 16 vCPUs (Intel Xeon)."]}